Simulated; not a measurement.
{"formula": "MnTaO5", "space_group": "Pnma", "property": "magnetic ordering temperature, exchange couplings and magnons", "method": {"name": "r²SCAN+U (U = 1.7 eV on Mn) fit to collinear orders' energies, with a classical Monte Carlo", "program": "The DFT code and UppASD 6.0.2", "known_error": "On oxides and fluorides with a U it was mostly too low, and came within a quarter of the measured ordering temperature for 7 of 9 in our first test but only 1 of 11 in a second, where it gave 0.1 to 2 times the measured one, and it was far too high for a ferromagnetic iodide."}, "notes": ["The couplings are from the energies of collinear orders, with the relaxed crystal held. 20 runs were made, in cells of up to 56 atoms. The k-meshes have 12 to 24 points.", "The magnons are from linear spin-wave theory without anisotropy.", "The Curie–Weiss temperature is much rougher than an ordering temperature, and can have the wrong sign where couplings compete.", "A coupling's neighbours are the number of such pairs that an atom of its first site has, on average.", "With the same couplings, quantum spins S would have mean-field and Curie–Weiss temperatures (S + 1)/S times as large as these classical ones.", "With a U the couplings and magnons may still be too strong. Classical spins order too low, which can hide that in the temperature.", "The values leave out spin–orbit coupling.", "The remaining notes are on the crystal's structure and ground state.", "In our tests on oxides, the gap in r²SCAN with a U missed measured ones by 0.5 eV on average, and was about as often too wide as too narrow.", "r²SCAN+U can choose the wrong magnetic order, or give one to a crystal that really has none."], "caution": "Some of these results are doubtful; see the notes after them.", "structure": {"cell": {"a": 11.726, "b": 5.525, "c": 6.895}, "sites": [["Mn", "4c", 0.1551, 0.25, 0.4708], ["Ta", "4c", 0.4421, 0.25, 0.6613], ["O", "4a", 0, 0, 0], ["O", "4c", 0.0832, 0.25, 0.683], ["O", "4c", 0.2956, 0.25, 0.5239], ["O", "8d", 0.123, 0.5005, 0.3485]], "relaxed_in": "r²SCAN+U (U = 1.7 eV on Mn)", "starting_structure": "a guess, made by putting other elements into another crystal's structure, and relaxing or resizing it with learned potentials"}, "values": {"neel_temperature_K": 45, "mean_field_temperature_K": 63, "curie_weiss_temperature_K": -66, "model_keeps_the_order": true, "magnon_bandwidth_meV": 18, "fastest_magnon_speed_km_per_s": 8.1, "slowest_magnon_speed_km_per_s": 5.8, "mean_spins_with_what_they_induce_μB": {"Mn": 2.0}, "chief_couplings": [{"pair": "Mn–Mn", "distance_Å": 4.58, "neighbours": 2, "spins": "opposed", "J_meV": -4.19}, {"pair": "Mn–Mn", "distance_Å": 4.95, "neighbours": 4, "spins": "opposed", "J_meV": -1.78}, {"pair": "Mn–Mn", "distance_Å": 5.52, "neighbours": 2, "spins": "parallel", "J_meV": -0.45}, {"pair": "Mn–Mn", "distance_Å": 7.01, "neighbours": 2, "spins": "parallel", "J_meV": 0.41}, {"pair": "Mn–Mn", "distance_Å": 7.94, "neighbours": 2, "spins": "opposed", "J_meV": -0.56}, {"pair": "Mn–Mn", "distance_Å": 8.56, "neighbours": 2, "spins": "opposed", "J_meV": -0.05}, {"pair": "Mn–Mn", "distance_Å": 8.61, "neighbours": 4, "spins": "parallel", "J_meV": -0.06}, {"pair": "Mn–Mn", "distance_Å": 8.84, "neighbours": 4, "spins": "parallel", "J_meV": -0.04}]}, "ground_state": {"method": "r²SCAN+U", "program": "dft", "energy_above_hull_meV_per_atom": 223, "magnetic_order": "antiferromagnetic"}, "notes_on_the_results": {"notes": ["They are fitted to E = −Σ J e·e over pairs of unit vectors, so a positive J favours parallel spins. There are 11 couplings, out to 8.9 Å, which take in those of longer bonds. Of the couplings, 3 are too small to tell from none, and taken as none. The fit has no separate term for one bond within that reach, at 8.61 Å, so its coupling is either missing or taken in by others. The fit misses the energies by 0.03 meV per spin, where those energies span 17 meV per spin.", "All of one atom's couplings add up to: Mn +16.3 meV. In such a sum each counts as positive where it favours this order. In the model, parallel spins lie 17 meV per spin above this order, with the structure held.", "In the model this order is stable against every small turn, so no spiral, canting or other order lies lower."]}, "run_times": {"this_property": ["r²SCAN+U single point, 3 runs (28 atoms, 24 k-points, spin-polarised): 16 to 23 s each on 4 vCPUs (AMD EPYC), summing to 61 s.", "r²SCAN+U single point, 17 runs (spin-polarised): from 11 s (28 atoms, 24 k-points) to 35 s (56 atoms, 12 k-points) on 16 vCPUs, summing to 7.0 min.", "UppASD, classical Heisenberg Monte Carlo temperature scan with the model's ground state and spin waves (4 spins and 44 couplings per cell, supercells of some thousands of spins): 22 s on 16 vCPUs (AMD EPYC).", "Together these used 2.0 vCPU-hours."]}}